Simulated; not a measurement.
{"formula": "Ca3Al2As4", "space_group": "C2/c", "property": "Seebeck coefficient against doping and temperature", "of": {"carriers": "electrons"}, "method": {"name": "Boltzmann equation at a constant relaxation time, on HSE06's bands with spin–orbit coupling, as our own script fitted them to its levels and r²SCAN's", "program": "The DFT code and BoltzTraP2 26.3.1", "known_error": "In our only tests with gaps over 1 eV in r²SCAN, on three oxides and TiCoSb, whose gaps reach 2.2 eV, it fell short of all 14 measured coefficients, typically by a third."}, "notes": ["BoltzTraP2 interpolated the bands from 225 k-points that symmetry leaves distinct, and misses further points near the edges by about 3 meV.", "Each mass is that of one parabolic band with as many electrons and the same conductivity or Seebeck coefficient.", "The values without an axis are for grains of all orientations side by side. In so low a symmetry the axes are the conductivity's principal ones, which are found anew at each doping and temperature.", "While one sign of carrier conducts, the coefficient depends on how the relaxation time changes with energy, and not on its length. The second set of values has scattering in proportion to the density of states, which in doped crystals missed measurements by more, nearly always falling short, and sometimes had the wrong sign.", "Doping only moves the Fermi level in the static crystal's bands, which is crude at 10²¹ per cm³. Phonon drag and polarons are left out, and whether the crystal can be so doped or so heated isn't calculated.", "The remaining notes are on the crystal's structure and ground state.", "The gap in r²SCAN is typically 20 to 30% too narrow, by our tests."], "caution": "Some of these results are doubtful; see the notes after them.", "values": {"net_doping_per_cm3": [1e+18, 1e+19, 1e+20, 1e+21], "seebeck_coefficient_microvolt_per_K": {"300 K": [-522, -325, -140, -67], "600 K": [-625, -427, -239, -107], "900 K": [-694, -497, -304, -138]}, "seebeck_coefficient_with_scattering_by_density_of_states_microvolt_per_K": {"300 K": [-495, -297, -109, 13], "600 K": [-559, -360, -165, -13], "900 K": [-607, -409, -213, -47]}, "seebeck_coefficient_by_axis_microvolt_per_K": {"best conducting": {"300 K": [-509, -312, -127, -54], "600 K": [-599, -401, -212, -91], "900 K": [-666, -468, -276, -124]}, "second": {"300 K": [-529, -331, -148, -75], "600 K": [-644, -446, -259, -116], "900 K": [-712, -514, -328, -146]}, "third": {"300 K": [-554, -356, -164, -73], "600 K": [-657, -459, -267, -115], "900 K": [-721, -523, -320, -144]}}, "conductivity_over_relaxation_time_1e18_per_ohm_m_s": {"300 K": [0.031, 0.31, 3.2, 31], "600 K": [0.031, 0.31, 3.1, 27], "900 K": [0.028, 0.28, 2.8, 23]}, "conductivity_over_relaxation_time_by_axis_1e18_per_ohm_m_s": {"best conducting": {"300 K": [0.053, 0.53, 5.1, 32], "600 K": [0.046, 0.46, 4.4, 29], "900 K": [0.036, 0.36, 3.4, 25]}, "second": {"300 K": [0.022, 0.22, 2.3, 30], "600 K": [0.024, 0.25, 2.5, 26], "900 K": [0.024, 0.24, 2.4, 23]}, "third": {"300 K": [0.018, 0.18, 2.2, 29], "600 K": [0.023, 0.23, 2.5, 26], "900 K": [0.024, 0.24, 2.4, 22]}}, "undoped_seebeck_coefficient_microvolt_per_K": {"900 K": 359}, "undoped_seebeck_coefficient_with_scattering_by_density_of_states_microvolt_per_K": {"900 K": 838}, "undoped_seebeck_coefficient_by_axis_microvolt_per_K": {"best conducting": {"900 K": 519}, "second": {"900 K": 239}, "third": {"900 K": 54}}, "undoped_conductivity_over_relaxation_time_1e18_per_ohm_m_s": {"900 K": 0.00016}, "undoped_conductivity_over_relaxation_time_by_axis_1e18_per_ohm_m_s": {"best conducting": {"900 K": 0.00026}, "second": {"900 K": 0.00011}, "third": {"900 K": 9.3e-05}}, "undoped_carriers_of_each_sign_per_cm3": {"900 K": 1700000000000000.0}, "fermi_level_above_the_conduction_band_bottom_eV": {"300 K": [-0.1, -0.04, 0.05, 0.24], "600 K": [-0.24, -0.12, 0.01, 0.21], "900 K": [-0.43, -0.25, -0.06, 0.18]}, "conductivity_mass_in_electron_masses": {"300 K": [0.91, 0.91, 0.88, 0.92], "600 K": [0.9, 0.9, 0.9, 1.0], "900 K": [1.0, 1.0, 1.0, 1.2]}, "seebeck_mass_in_electron_masses": {"300 K": [1.3, 1.2, 1.2, 2.3], "600 K": [1.4, 1.4, 1.4, 2.0], "900 K": [1.6, 1.6, 1.6, 1.8]}, "highest_power_factor_over_relaxation_time_1e10_W_per_m_K2_s": {"300 K": 14, "600 K": 31, "900 K": 45}, "doping_at_that_power_factor_per_cm3": {"300 K": 1e+21, "600 K": 9e+20, "900 K": 8e+20}, "seebeck_coefficient_at_that_power_factor_microvolt_per_K": {"300 K": -67, "600 K": -114, "900 K": -153}, "with_a_coefficient_of_at_least_100_microvolt_per_K": {"highest_power_factor_over_relaxation_time_1e10_W_per_m_K2_s": {"300 K": 6.6}, "doping_at_that_power_factor_per_cm3": {"300 K": 2e+20}, "seebeck_coefficient_at_that_power_factor_microvolt_per_K": {"300 K": -101}}, "gap_of_these_bands_eV": 1.69}, "structure": {"cell": {"a": 12.982, "b": 10.108, "c": 6.636, "beta": 90.79}, "sites": [["Ca", "4e", 0, 0.0988, 0.25], ["Ca", "8f", 0.1214, 0.372, 0.9758], ["Al", "8f", 0.2038, 0.1241, 0.5891], ["As", "8f", 0.1115, 0.3294, 0.4763], ["As", "8f", 0.1544, 0.088, 0.9381]], "relaxed_in": "r²SCAN", "starting_structure": "a calculated one from the Materials Project"}, "ground_state": {"method": "r²SCAN", "program": "dft", "energy_above_hull_meV_per_atom": 0, "magnetic_order": "none"}, "notes_on_the_results": {"notes": ["The bands are r²SCAN's, corrected by a fit to HSE06's own levels at 35 k-points. Near the edges the fit misses a point that is left out of it by about 7 meV, on average.", "The bands have a gap of 1.69 eV, against a gap of 1.42 eV in r²SCAN with spin–orbit coupling.", "Within 0.3 eV of their bottom, the conduction bands have minima at Γ (one valley), at a point near k = (0.21, 0, −0.02) (2 valleys, 0.13 eV higher), at a point near k = (0.02, 0.48, 0.3) (4 valleys, 0.21 eV higher) and at a point near k = (0.33, 0, 0) (2 valleys, 0.22 eV higher). Here k is in the reciprocal axes of the conventional cell. Valleys with a barrier of under 15 meV between them count as one.", "The undoped values hang on the gap, and the coefficient above all on the assumption that electrons and holes have the same relaxation time. At 900 K they hold only for a perfect crystal, since a real one's defects can outnumber so few carriers. At 900 K the coefficient can be tens of μV/K off, since the sums count no state over 18 kT from the Fermi level. At 300 and 600 K the gap is too wide for the sums to give them.", "The highest power factor is sought among the dopings of 10¹⁷ to 10²¹ per cm³ that give the coefficient the carriers' own sign, and leave the Fermi level within 0.5 eV of the gap. At 300 K it is still rising at one of those limits. At 300 K its coefficient is under 100 μV/K in size, so the carriers' own conduction of heat would leave a poor thermoelectric."]}, "run_times": {"this_property": ["r²SCAN+SOC single point with band energies, 8 runs (18 atoms, 24 k-points): from 12 s (bands at 5 k-points) to 81 s (bands at 59 k-points) on 16 vCPUs (AMD EPYC), summing to 5.6 min.", "Gaussian-process model of a hybrid's correction to the bands, 3 runs: 1 to 2 s each on 4 vCPUs, summing to 5 s.", "HSE06+SOC single point with band energies, 3 runs (18 atoms, 8 k-points, light settings): from 81 s to 2.0 min (both of those: bands at 9 k-points) on 32 vCPUs (AMD EPYC), summing to 5.2 min.", "BoltzTraP2, band interpolation and Boltzmann transport (18 atoms, 11 bands, 225 irreducible k-points): 3 s on 4 vCPUs (Intel Xeon).", "BoltzTraP2, band interpolation and search for valleys (18 atoms, 11 bands, 225 irreducible k-points): 2 s on 4 vCPUs (Intel Xeon).", "Together these used 4.3 vCPU-hours."]}}